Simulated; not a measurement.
{"formula": "Ba4CaTe5", "space_group": "R-3m", "property": "effective masses", "method": {"name": "r²SCAN+rVV10 without spin–orbit coupling or phonons, as the bare bands' conductivity masses, averaged over each edge's carriers at 300 K", "program": "The DFT code and BoltzTraP2 26.3.1", "known_error": "In our tests against HSE06 with spin–orbit coupling, r²SCAN's mean masses were 8% off for the electrons of 12 semiconductors and 13% off for the holes of nine, which were mostly too light."}, "notes": ["A carrier's mass is the harmonic mean over directions.", "The distance to the next band is the least at one k-point, among the states within 0.1 eV of the edge.", "Spin–orbit coupling on its heavy atoms can change the masses markedly.", "Coordinates of k are in the reciprocal axes of the conventional cell.", "The remaining notes are on the crystal's structure and ground state.", "The gap in r²SCAN+rVV10 is typically 20 to 30% too narrow, by our tests.", "With spin–orbit coupling a gap in r²SCAN+rVV10 is usually too narrow, so it needn't be nearer the real one than the gap without."], "values": {"electron_mass_mₑ": 0.39, "electron_masses_by_direction_mₑ": {"in the ab plane": 0.38, "along c": 0.39}, "electron_density_of_states_mass_mₑ": 0.97, "effective_density_of_conduction_states_at_300_K_per_cm3": 2.4e+19, "conduction_bottom_at": "zone-boundary point k = (0, 0.5, 1)", "distance_to_the_next_conduction_band_eV": 0.37, "hole_mass_mₑ": 0.88, "hole_masses_by_direction_mₑ": {"in the ab plane": 0.91, "along c": 0.82}, "hole_density_of_states_mass_mₑ": 0.85, "effective_density_of_valence_states_at_300_K_per_cm3": 2e+19, "valence_top_at": "Γ", "distance_to_the_next_valence_band_eV": 0.02}, "structure": {"cell": {"a": 4.863, "c": 59.753}, "sites": [["Ba", "6c", 0, 0, 0.2012], ["Ba", "6c", 0, 0, 0.3963], ["Ca", "3a", 0, 0, 0], ["Te", "3b", 0, 0, 0.5], ["Te", "6c", 0, 0, 0.0975], ["Te", "6c", 0, 0, 0.3051]], "relaxed_in": "r²SCAN+rVV10", "starting_structure": "a calculated one from the Alexandria database"}, "ground_state": {"method": "r²SCAN+rVV10", "program": "dft", "energy_above_hull_meV_per_atom": 18, "magnetic_order": "none"}, "run_times": {"this_property": ["r²SCAN+rVV10 single point with band energies (10 atoms, 25 k-points, bands at 21 k-points): 15 s on 4 vCPUs (AMD EPYC).", "r²SCAN+rVV10 single point with band energies, 5 runs (10 atoms, 25 k-points): from 8 s (bands at 132 k-points) to 24 s (bands at 320 k-points) on 16 vCPUs (AMD EPYC), summing to 80 s.", "BoltzTraP2, band interpolation and Boltzmann transport (10 atoms, 7 bands, 575 irreducible k-points): 23 s on 4 vCPUs (AMD EPYC).", "Together these used 24 vCPU-minutes."]}}